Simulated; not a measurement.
{"formula": "Bi3PoCl7", "space_group": "P3m1", "property": "effective masses", "method": {"name": "r²SCAN+rVV10 without spin–orbit coupling or phonons, as the bare bands' conductivity masses, averaged over each edge's carriers at 300 K", "program": "The DFT code and BoltzTraP2 26.3.1"}, "notes": ["A carrier's mass is the harmonic mean over directions.", "The distance to the next band is the least at one k-point, among the states within 0.1 eV of the edge.", "Spin–orbit coupling on its heavy atoms can change the masses markedly.", "The remaining notes are on the crystal's structure and ground state.", "Nearly all the compounds of Po from which the hull is built are copies of like elements' compounds, so a missing competing phase is likelier than usual.", "Without spin–orbit coupling, the gap in r²SCAN+rVV10 of a compound of Pb, Bi or Po can be far wider than the real one, as it is in PbTe and Bi₂Te₃.", "With spin–orbit coupling a gap in r²SCAN+rVV10 is usually too narrow, so it needn't be nearer the real one than the gap without."], "caution": "Some of these results are doubtful; see the notes after them.", "values": {"electron_mass_mₑ": 0.53, "electron_masses_by_direction_mₑ": {"in the ab plane": 0.38, "along c": 2.6}, "electron_density_of_states_mass_mₑ": 0.68, "effective_density_of_conduction_states_at_300_K_per_cm3": 1.4e+19, "conduction_bottom_at": "A", "distance_to_the_next_conduction_band_eV": 0.41, "hole_mass_mₑ": 3.6, "hole_masses_by_direction_mₑ": {"in the ab plane": 3.8, "along c": 3.3}, "hole_density_of_states_mass_mₑ": 5.3, "effective_density_of_valence_states_at_300_K_per_cm3": 3.1e+20, "valence_top_at": "H", "distance_to_the_next_valence_band_eV": 0.16}, "structure": {"cell": {"a": 8.165, "c": 6.292}, "sites": [["Bi", "3d", 0.1652, 0.8348, 0], ["Po", "1a", 0, 0, 0.3189], ["Cl", "1b", "1/3", "2/3", 0.7229], ["Cl", "3d", 0.4906, 0.5094, 0.2331], ["Cl", "3d", 0.8371, 0.1629, 0.7637]], "relaxed_in": "r²SCAN+rVV10", "starting_structure": "a guess, made by putting other elements into another crystal's structure, with its cell estimated from like compounds, by learned potentials and a fit to DFT's volumes"}, "ground_state": {"method": "r²SCAN+rVV10", "program": "dft", "energy_above_hull_meV_per_atom": 50, "magnetic_order": "none"}, "notes_on_the_results": {"on_the_method": {"known_error": "We have no test on bands as narrow as its holes', whose masses depend strongly on the functional, and whose real carriers often hop as small polarons."}}, "run_times": {"this_property": ["r²SCAN+rVV10 single point with band energies (11 atoms, 36 k-points, bands at 26 k-points): 63 s on 4 vCPUs (Intel Xeon).", "r²SCAN+rVV10 single point with band energies, 4 runs (11 atoms, 36 k-points): from 28 s (bands at 145 k-points) to 47 s (bands at 320 k-points) on 16 vCPUs (AMD EPYC), summing to 2.5 min.", "BoltzTraP2, band interpolation and Boltzmann transport (11 atoms, 6 bands, 304 irreducible k-points): 4 s on 4 vCPUs (AMD EPYC).", "Together these used 45 vCPU-minutes."]}}